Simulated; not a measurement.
{"molecule": "PtI3", "what": "The cross section and rate for the ionisation of platinum triiodide by electrons, with its polarisability, in the gas", "formula": "I3Pt", "about": "Each species is calculated as one molecule in vacuum, in its lowest form found. Molecules are chosen to fill series, and some have never been made.", "series": ["The ions of MI3, in the gas", "The ions of PtX3, in the gas", "The ions of PtIₙ, in the gas"], "method": {"structure": "The lowest form found of the neutral, a doublet, from starts that the learned potential OrbMol-v2 proposed. It was relaxed in ωB97X-D3(BJ), in PySCF.", "cross_section": "The binary-encounter-Bethe (BEB) model of Kim and Rudd (Phys. Rev. A 50, 3954), a formula with no fitted constant, on the binding and kinetic energies of Hartree–Fock orbitals from PySCF 2.15.1. Those are in def2-TZVP. The level with the largest share (77%) of the orbital that ωB97X-D3(BJ)'s ion lacks is moved to ωB97M-V's vertical ionisation energy, as is any that lies above that, and the others keep Hartree–Fock's energies, which are often too deep. The rates depend strongly on those levels, so they're rougher than the peak. It's the total over all the ions that a collision gives, but leaves out excitation followed by autoionisation. Orbitals of like energies are listed together. Atoms beyond Ne have that basis uncontracted, and SBKJC core potentials, after Huo and Kim (Chem. Phys. Lett. 319, 576). Ionisation from those cores is left out.", "on_G₀W₀'s_levels": "The same sum, on ωB97X-D3(BJ)'s orbitals in that basis, with their binding energies from PySCF's G₀W₀ (density-fitted, by analytic continuation), and with no level moved. Each estimates a band of the photoelectron spectrum, without spin–orbit coupling, though beyond about 20 eV a real band often breaks up into satellites. Levels that DFT puts deeper than 40 eV only keep DFT's energies, and are marked so. A level's make-up is Löwdin's, in the free atoms' orbitals. Each spin has levels of its own, which only roughly stand for the ion's multiplets.", "dipole_and_polarisability": "ωB97M-V without its VV10 term, in PySCF, with all electrons in x2c-TZVPPall and diffuse functions. The polarisability is the electronic part alone, from the dipole in small static fields."}, "checks_against_measurements": ["On 1 measured peak cross section of a transition metal's compound, BEB on Hartree–Fock's levels is off by 0.30 Å² (2.0%), but that is too few to judge. BEB on G₀W₀'s levels is off by 9.7%.", "The rates, and the cross sections away from the peak, aren't checked.", "On 23 measured first photoelectron bands of transition metals' compounds (mostly closed shells), G₀W₀ is off by a mean of 0.25 eV (2.6%) and at most 0.7 eV, which passes the limit of 5% that was set beforehand. Their deeper levels aren't checked.", "On 16 measured polarisabilities (of hydrides, halides, three metallocenes and OsO4), ωB97M-V is off by a mean of 0.31 Å³ (3.6%), which passes the limit of 6% that was set beforehand, as do its trends. It had no case like this one, so this counts as unchecked."], "vertical_ionisation_energy_eV": {"ωB97M-V": 8.77, "PBE0-D3(BJ)": 8.44, "r²SCAN-D4": 8.23, "B2GP-PLYP-D3(BJ)": 8.52, "CCSD(T)": 8.51}, "Hartree–Fock_orbitals_[binding_eV,kinetic_eV,electrons]": [[9.6, 14.2, 1], [9.8, 23.4, 1, "moved to the ionisation energy"], [10.1, 21.4, 3], [10.2, 19.3, 2], [10.6, 13.5, 1], [11.2, 13.4, 3], [11.5, 14.8, 1], [11.9, 14.6, 1], [12.0, 37.2, 2], [13.1, 28.9, 1], [14.3, 36.4, 1], [14.5, 36.3, 1], [14.6, 54.1, 2], [14.8, 43.3, 1], [15.1, 57.0, 2], [15.3, 36.8, 1], [17.2, 55.7, 1], [24.5, 12.0, 3], [24.9, 12.9, 1], [25.3, 11.1, 2], [72.7, 64.0, 4], [74.7, 63.9, 2], [123.4, 49.0, 2]], "BEB_cross_section_Å²": {"10 eV": 0.184, "12 eV": 1.73, "15 eV": 5.1, "20 eV": 10.1, "30 eV": 15.8, "50 eV": 19.5, "70 eV": 19.5, "100 eV": 18.3, "200 eV": 13.8, "500 eV": 7.79, "1000 eV": 4.65}, "its_peak": {"eV": 60, "Å²": 19.7}, "BEB_rate_coefficient_for_Maxwellian_electrons_m³_per_s": {"kT = 2 eV": {"value": 8.8e-16, "with_the_methods'_highest_and_lowest_ionisation_energies": [8.8e-16, 9.5e-16]}, "kT = 3 eV": {"value": 6.5e-15, "with_the_methods'_highest_and_lowest_ionisation_energies": [6.5e-15, 6.8e-15]}, "kT = 5 eV": {"value": 3.7e-14, "with_the_methods'_highest_and_lowest_ionisation_energies": [3.7e-14, 3.8e-14]}, "kT = 10 eV": {"value": 1.7e-13, "with_the_methods'_highest_and_lowest_ionisation_energies": [1.7e-13, 1.7e-13]}}, "on_G₀W₀'s_levels": {"G₀W₀_levels_[binding_eV,kinetic_eV,electrons,make-up]": [[8.9, 29.3, 2, "78% I 5p, 22% Pt 5d"], [9.0, 29.9, 1, "79% I 5p, 20% Pt 5d"], [9.2, 14.5, 1, "100% I 5p"], [9.2, 27.6, 2, "79% I 5p, 21% Pt 5d"], [9.7, 14.8, 1, "99% I 5p"], [10.0, 20.3, 1, "76% I 5p"], [10.1, 41.7, 1, "56% Pt 5d, 34% I 5p"], [10.2, 48.4, 1, "68% Pt 5d"], [10.4, 14.2, 2, "97% I 5p"], [10.7, 14.6, 2, "96% I 5p"], [11.1, 15.0, 1, "97% I 5p"], [11.8, 47.3, 3, "76% Pt 5d, 23% I 5p"], [12.0, 47.6, 1, "78% Pt 5d, 22% I 5p"], [12.4, 35.7, 1, "58% Pt 5d, 40% I 5p"], [12.9, 29.2, 1, "54% I 5p, 31% Pt 5d"], [13.1, 32.8, 1, "49% I 5p, 39% Pt 5d"], [13.1, 34.8, 1, "47% Pt 5d, 43% I 5p"], [13.4, 32.2, 1, "47% I 5p, 41% Pt 5d"], [13.5, 47.6, 1, "77% Pt 5d, 21% I 5p"], [21.1, 12.0, 3, "95% I 5s"], [21.5, 12.7, 1, "90% I 5s"], [21.8, 11.1, 2, "83% I 5s"], [64.6, 64.5, 4, "100% Pt 5p", "DFT's"], [65.8, 64.4, 2, "99% Pt 5p", "DFT's"], [110.9, 50.2, 2, "99% Pt 5s", "DFT's"]], "BEB_cross_section_Å²": {"10 eV": 0.558, "12 eV": 2.9, "15 eV": 7.21, "20 eV": 12.8, "30 eV": 19.3, "50 eV": 23.1, "70 eV": 22.9, "100 eV": 21.3, "200 eV": 15.9, "500 eV": 8.93, "1000 eV": 5.31}, "its_peak": {"eV": 58, "Å²": 23.2}, "BEB_rate_coefficient_for_Maxwellian_electrons_m³_per_s": {"kT = 2 eV": 1.4e-15, "kT = 3 eV": 9.2e-15, "kT = 5 eV": 4.9e-14, "kT = 10 eV": 2.1e-13}, "agreement": "Its first level, at 8.79 eV, is 3% below ωB97M-V's vertical ionisation energy without its spin–orbit shift. Its peak is 18% above that on Hartree–Fock's levels, and its rate at kT = 3 eV is 43% above theirs."}, "in_ωB97M-V": {"dipole_moment_D": 0.63, "mean_polarisability_Å³": 25.2}, "atoms_in_ωB97X-D3(BJ)_Å": "Pt 0.000 0.000 0.000; I -0.588 1.183 -2.057; I -1.988 0.094 1.479; I 2.336 -0.788 -0.262", "run_times": ["ωB97X-D3(BJ) relaxations of a neutral species, with its vibrations, and its single points in four functionals and with spin–orbit coupling, and its ions at that structure, its Hartree–Fock orbitals and its dipole in small fields, in PySCF (4 atoms): 2,426 s on 8 vCPUs (AMD EPYC).", "ωB97X-D3(BJ) single points of a neutral and its cation, with the neutral's Hartree–Fock orbitals and G0W0 levels, in PySCF (4 atoms): 455 s on 8 vCPUs (AMD EPYC)."]}